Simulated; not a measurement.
{"formula": "W4Mo4Cr", "space_group": "Fmmm", "property": "electric field gradients and quadrupole couplings", "method": {"name": "r²SCAN", "program": "dft", "known_error": "In our tests on 74 crystals, 83 quadrupole couplings of various elements lay typically 10% from the measured ones, and within 25% four times in five, though small ones can be far off."}, "notes": ["The gradients are for atoms at rest. Vzz is the tensor's principal value of largest size. A coupling is the size of eQVzz/h, for the isotope's tabulated quadrupole moment Q (Stone, IAEA, INDC(NDS)-0833, 2021). A site's number counts its element's sites in the structure's order.", "Spin–orbit coupling is left out, which can move the gradients at and beside W. In our tests it moved some heavy elements' by next to nothing, and Bi's in Bi₂Se₃ by over half.", "We haven't compared a gradient at W1 and W2 with measurement, so the known error doesn't cover it.", "The remaining notes are on the crystal's structure and ground state.", "r²SCAN puts the magnetic metals Cr, Fe and Co too low in energy beside many of their compounds, so one that has been made can seem unstable, most of all where that element is among its competing phases."], "caution": "Some of these results are doubtful; see the notes after them.", "structure": {"cell": {"a": 4.423, "b": 9.395, "c": 13.304}, "sites": [["W", "8h", 0, 0.3354, 0], ["W", "8i", 0, 0, 0.3338], ["Mo", "16m", 0, 0.1661, 0.1646], ["Cr", "4a", 0, 0, 0]], "relaxed_in": "r²SCAN", "starting_structure": "a calculated one from the Alexandria database"}, "values": {"sites": {"W1": {"Vzz_1e21_V_per_m2": 2.0, "asymmetry": 0.23}, "W2": {"Vzz_1e21_V_per_m2": -2.24, "asymmetry": 0.92}, "Mo": {"Vzz_1e21_V_per_m2": 0.49, "asymmetry": 0.56, "isotope": "95Mo", "quadrupole_coupling_size_MHz": 0.26, "highest_NQR_line_MHz": 0.074}, "Cr": {"Vzz_1e21_V_per_m2": 0.25, "asymmetry": 0.91, "Vzz_axis": "along c", "isotope": "53Cr", "quadrupole_coupling_size_MHz": 0.898, "highest_NQR_line_MHz": 0.507}}}, "ground_state": {"method": "r²SCAN", "program": "dft", "energy_above_hull_meV_per_atom": 80, "magnetic_order": "none"}, "notes_on_the_results": {"notes": ["At Cr, a coarser mesh of k-points changes the gradient by 19%.", "By Löwdin's projections, Cr's d orbitals hold 5.14 electrons, and dxy + dx²−y² − (dxz + dyz)/2 − dz² is +0.01, with z along the axis of Vzz. These counts move charge from anions to cations, so they compare only between sites with like neighbours, and to about 0.03 electron. A positive imbalance makes Vzz more positive, but uneven p orbitals, which aren't counted, often outweigh it.", "At W1, W2 and Mo, a coarser mesh of k-points may change the gradient by up to a quarter, or by 0.04 × 10²¹ V/m² where it is small.", "Where the asymmetry is near 1, Vzz's sign and axis say little."]}, "run_times": {"this_property": ["r²SCAN single point with electric field gradients, 2 runs (9 atoms): 10 s (1,536 k-points) and 15 s (3,000 k-points) on 16 vCPUs (AMD EPYC).", "r²SCAN single point (9 atoms, 648 k-points): 35 s on 4 vCPUs (AMD EPYC).", "Together these used 9.0 vCPU-minutes."]}}